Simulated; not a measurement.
{"formula": "Sr2ZnZrS5", "space_group": "Cmc2_1", "property": "band gap", "method": {"name": "HSE06, without phonons or spin–orbit coupling, but for the values that name the coupling", "program": "dft", "known_error": "In our tests on 150 semiconductors to which it gave 1 to 4 eV, HSE06 missed the measured gap by 0.3 eV on average, and was up to about 1 eV too narrow in ionic ones."}, "notes": ["Coordinates of k are in the reciprocal axes of the conventional cell."], "structure": {"cell": {"a": 3.896, "b": 17.251, "c": 12.275}, "sites": [["Sr", "4a", 0, 0.1079, 0], ["Sr", "4a", 0, 0.1251, 0.371], ["Zn", "4a", 0, 0.4451, 0.237], ["Zr", "4a", 0, 0.2106, 0.6656], ["S", "4a", 0, 0.0595, 0.6343], ["S", "4a", 0, 0.2851, 0.0246], ["S", "4a", 0, 0.3045, 0.3075], ["S", "4a", 0, 0.3546, 0.6798], ["S", "4a", 0, 0.4999, 0.4029]], "relaxed_in": "r²SCAN", "starting_structure": "a calculated one from the Alexandria database"}, "values": {"band_gap_eV": 1.73, "gap_type": "indirect", "valence_top_at": "Γ", "conduction_bottom_at": "zone-boundary point k = (0, 1, 0)", "least_direct_gap_eV": 1.79, "least_direct_gap_at": "Γ", "band_gap_with_spin_orbit_eV": 1.72}, "ground_state": {"method": "r²SCAN", "program": "dft", "energy_above_hull_meV_per_atom": 20, "band_gap_eV": 1.21, "magnetic_order": "none"}, "notes_on_the_results": {"notes": ["The gap with spin–orbit coupling is HSE06's, less the 0.01 eV that the coupling takes from the gap in r²SCAN on this structure."]}, "run_times": {"this_property": ["HSE06 single point with band energies (18 atoms, 60 k-points, bands at 2 k-points): 43 s on 32 vCPUs (AMD EPYC).", "r²SCAN+SOC single point with band energies (18 atoms, 24 k-points, with a search for the band edges over many further k-points): 95 s on 16 vCPUs (AMD EPYC).", "Together these used 48 vCPU-minutes.", "Of these, the runs added for a study of the band edges with spin–orbit coupling (methods run: r²SCAN+SOC) used 25 vCPU-minutes.", "A calculation may also rest on runs that weren't added for it."]}}